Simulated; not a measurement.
{"formula": "AgS2O6F2", "space_group": "P-1", "property": "refractive index and optical absorption", "method": {"name": "r²SCAN+rVV10 by independent particles, moved to HSE06's gap, without excitons, local fields, phonons or spin–orbit coupling", "program": "dft", "known_error": "We have no test on magnets, and in our tests on 54 other crystals with direct gaps over 1.2 eV, it missed the refractive index measured below the gap by 3% on average."}, "notes": ["The onsets share the error of HSE06's gap. We have no test on such magnets, and in our tests on 44 magnetic insulators of 3d metals HSE06 missed the measured gap by 0.7 eV on average.", "The remaining notes are on the crystal's structure and ground state.", "Without a U, the gap in r²SCAN+rVV10 of a compound with moments on an open d shell can be several times too narrow.", "r²SCAN+rVV10 can choose the wrong magnetic order, or give one to a crystal that really has none."], "caution": "Some of these results are doubtful; see the notes after them.", "values": {"refractive_index_at_long_wavelengths": 1.78, "electronic_permittivity": 3.18, "refractive_index_at_589_nm": 2.22, "refractive_index_at_589_nm_by_polarisation": {"at 35° from c": 1.59, "at 52° from b": 2.05, "at 8° from a": 2.83}, "birefringence_at_long_wavelengths": 0.426, "birefringence_at_589_nm": 1.246, "abbe_number": null, "onset_of_direct_absorption_at_1_per_μm_eV": 2.25, "onset_above_band_gap_eV": 0.04, "onset_of_direct_absorption_at_10_per_μm_eV": 2.26, "direct_absorption_at_589_nm_per_μm": 0, "efficiency_of_an_ideal_solar_cell_0.5_μm_thick_by_direct_absorption_percent": 17.2}, "structure": {"cell": {"a": 4.903, "b": 5.091, "c": 7.015, "alpha": 92.54, "beta": 91.32, "gamma": 118}, "sites": [["Ag", "1a", 0, 0, 0], ["S", "2i", 0.3393, 0.679, 0.7581], ["O", "2i", 0.0537, 0.6808, 0.8115], ["O", "2i", 0.3502, 0.4093, 0.793], ["O", "2i", 0.3842, 0.0429, 0.1823], ["F", "2i", 0.3268, 0.6895, 0.5365]], "relaxed_in": "r²SCAN+rVV10", "starting_structure": "a calculated one from the Alexandria database"}, "ground_state": {"method": "r²SCAN+rVV10", "program": "dft", "energy_above_hull_meV_per_atom": 0, "magnetic_order": "antiferromagnetic"}, "notes_on_the_results": {"notes": ["Every transition is moved up by 1.37 eV, which makes the least direct gap 2.25 eV, as in HSE06. The band gap in HSE06 is 2.21 eV, and without phonons nothing is absorbed between the two.", "The transition across r²SCAN+rVV10's least direct gap is weak: its Kane energy 2|p|²/m is 0.04 eV, as a mean over polarisations. No transition at that point up to 3.0 eV higher has a mean Kane energy of 1 eV. But absorption is strong just above that gap, so the transition across the least direct gap doesn't describe the edge.", "Some polarisation reaches 1 per μm at 2.25 eV, and at 2.37 eV all of them do, a spread of 0.12 eV. The first polarisation lies at 26° from a and the last at 24° from c, 87° apart.", "Up to 9 eV, the mean ε₂, smoothed by 0.1 eV, has peaks of 4.2 at 2.4 eV, 2.1 at 3.2 eV and 1.1 at 5.4 eV.", "The mean index doesn't rise from 656 nm to 486, where it is 2.01 and 1.37, so it has no Abbe number.", "Sunlight (AM1.5G) offers 10.5 mA/cm² above the band gap of 2.21 eV, of which a film 500 nm thick on a mirror, with no reflection at its front, absorbs 9.8. With only the radiative loss of a perfect absorber with that gap, a film's efficiency would be 17.2%. That is as uncertain as the absorption near the edge.", "The shift exceeds the gap that it corrects, so the strength of the absorption near the edge is uncertain. Where that absorption is strong, the index is uncertain too, even at long wavelengths. In a magnet one shift for all transitions is crude, and those within an ion's own shell, which colour many such crystals, are missing. Local fields would lower the index and the absorption most for light polarised perpendicular to its layers. In our tests on four layered semiconductors, that index less the one within the layers was 0.2 to 0.6 too high, so a large birefringence may be half the real one, and a small one many times too small or of the wrong sign.", "The remaining notes are on the crystal's structure and ground state.", "The crystal's relaxation began in space group P-3 with 11 atoms in the primitive cell, and didn't keep that symmetry."]}, "run_times": {"this_property": ["HSE06 single point with band energies (22 atoms, 24 k-points, bands at 6 k-points, spin-polarised): 52 s on 16 vCPUs (AMD EPYC).", "r²SCAN+rVV10 single point with independent-particle optics (22 atoms, 144 k-points, 148 bands, k·p interpolation between the k-points, spin-polarised): 72 s on 16 vCPUs (AMD EPYC).", "r²SCAN+rVV10 single point with independent-particle optics (22 atoms, 144 k-points, 1 k-point for the optics, 29 empty bands, spin-polarised): 70 s on 16 vCPUs (AMD EPYC).", "Together these used 52 vCPU-minutes."]}}